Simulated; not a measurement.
{"formula": "BiCuPtS3", "space_group": "P2_12_12_1", "property": "point defect", "of": {"defect": "Pb on Bi's site"}, "method": {"name": "HSE06 supercell at one k-point, with the atoms held where r²SCAN left them after a search in PBEsol, and corrected for its size", "program": "VASP 6.6.1, with our DFT code for the band gap and the permittivities, and pydefect 0.10.1 for the correction", "known_error": "Only two deep acceptors' levels were checked, which were 0.06 and 0.13 eV deeper than measured."}, "notes": ["Charges from +1 to −1 were calculated, in a supercell of 96 atoms whose images lie 12.6 Å apart. There, at one mean-value k-point, away from Γ, VASP relaxed eight defect structures with PBEsol, and then, with r²SCAN, the best at each charge that the defect held. A relaxation stops, often at its first step in the second functional, once it is predicted to gain under 4 meV more in the first or 8 meV in the second, and that gain is counted. One that runs out of steps may have up to 50 meV left. The size correction (after Kumagai and Oba) uses a static permittivity of 26 to 30 by axis.", "Spin–orbit coupling is left out, and could move a level in the 6p shell of Pb by half an eV or more, though hardly one in its 6s shell.", "Only the nearest neighbours are listed, so longer bonds may be left out.", "The remaining notes are on the crystal's structure and ground state.", "The ground state's band edges weren't searched for again with spin–orbit coupling, so its gap with that may be too wide. The ground state's two gaps alone don't show whether spin–orbit coupling has inverted the bands.", "r²SCAN puts Cu's and Ag's filled d levels too high, so such a compound's gap is typically 0.6 to 1.1 eV too narrow, and can close.", "With spin–orbit coupling a gap in r²SCAN is usually too narrow, unless the bands are inverted, so it needn't be nearer the real one than the gap without."], "caution": "Some of these results are doubtful; see the notes after them.", "structure": {"cell": {"a": 4.951, "b": 7.755, "c": 12.642}, "sites": [["Bi", "4a", 0.0901, 0.1191, 0.1307], ["Cu", "4a", 0.0226, 0.119, 0.4389], ["Pt", "4a", 0.0049, 0.6324, 0.7496], ["S", "4a", 0.2342, 0.6357, 0.9127], ["S", "4a", 0.2392, 0.1266, 0.9109], ["S", "4a", 0.2379, 0.3809, 0.704]], "relaxed_in": "r²SCAN", "starting_structure": "a calculated one from the Materials Project"}, "values": {"host_band_gap_eV": 1.28, "stable_charges": [0, -1], "transition_levels": [{"charges": "0/-1", "above_valence_band_eV": null, "below_conduction_band_eV": null}]}, "ground_state": {"method": "r²SCAN", "program": "our DFT code", "energy_above_hull_meV_per_atom": 0, "magnetic_order": "none"}, "notes_on_the_results": {"notes": ["VASP then ran HSE06 on two of the defect's structures and on the perfect cell, with the atoms held. Those are the states that were stable in r²SCAN or might become so, and the hybrid hasn't tested any other charge. The valence-band top is the perfect cell's highest level, moved by r²SCAN's step from its k-point to the true top, and the gap of 1.3 eV is HSE06's by our DFT code. These values leave out spin–orbit coupling, which narrows the ground state's gap by 0.21 eV.", "A carrier is widely spread in the hybrid. In so small a cell its exchange with itself and the size correction then make its level too deep, so that isn't settled. In our tests such acceptors came out 0.15 to 0.35 eV deeper than measured.", "As the Fermi level rises through the gap, the defect's charge goes from 0 to −1. (0/−1) isn't settled, and came out 0.19 eV above the valence-band top and 1.09 eV below the conduction-band bottom. No positive state was found to be stable in the gap.", "Counting from the valence-band top, the study from r²SCAN's energies, in the same gap, has (0/−1) shallow, about 0.012 eV from the valence-band top by a hydrogen-like model.", "At a charge of −1, it has 4 S at 2.78 to 2.95 Å and 2 Pt at 3.16 Å, where Bi had 4 S at 2.68 to 2.88 Å and 2 Pt at 3.16 to 3.21 Å. At a charge of 0, with one unpaired electron and 37% of the atoms' spin on two Cu, three S, two Pt and one Pb, it has 4 S at 2.78 to 2.95 Å and 2 Pt at 3.14 to 3.16 Å, where Bi had 4 S at 2.68 to 2.88 Å and 2 Pt at 3.16 to 3.21 Å.", "At a charge of 0 a carrier has a wide orbital, which in so small a cell gains up to 0.07 eV too much by exchange with itself, so it may be bound that much less."]}, "run_times": {"this_property": ["Our DFT code, r²SCAN single point (24 atoms, 24 k-points): 28 s on 4 vCPUs (AMD EPYC).", "Our DFT code, HSE06 single point with band energies (24 atoms, 54 k-points, bands at 7 k-points): 7.6 min on 32 vCPUs (AMD EPYC).", "Our DFT code, r²SCAN single point with band energies (24 atoms, 48 k-points, bands at 4 k-points): 53 s on 4 vCPUs (AMD EPYC).", "Our DFT code, r²SCAN DFPT Γ-point phonons, permittivity and Born charges with their ground state (24 atoms, 96 k-points, 288-point k-mesh for the density and further k-points of its own for the field's response): 14 min on 16 vCPUs (AMD EPYC).", "pydefect, finite-size charge corrections, 8 runs: 2 to 3 s each on 4 vCPUs, summing to 21 s.", "Its runs, timed or not, include those on the perfect crystal, and the semilocal search for the defect's structures."]}}